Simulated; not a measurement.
{"formula": "MgF2", "space_group": "Pbcn", "property": "infrared spectrum", "method": {"name": "r²SCAN, from the harmonic vibrations at Γ and the Born charges", "program": "dft", "known_error": "In our tests of r²SCAN on 200 measured infrared and Raman lines of 41 crystals, half of the frequencies were within 1.6% and nine in ten within 7%, soft ones worst, but no intensity was compared with a measurement."}, "notes": ["By symmetry, the optical modes are 4Ag + 5B1g + 4B2g + 5B3g, seen in Raman spectra alone; 4B1u + 3B2u + 4B3u, seen in infrared spectra alone; and 4Au, seen in neither.", "The lines are at their harmonic, transverse frequencies. Stability away from Γ wasn't calculated. Intensities are areas, averaged over directions and for a mole of the formula as it's written. A relative one has the largest as 100, and is null where symmetry forbids the line. Brackets give the direction of the field that is absorbed. Only the main shares of the kinetic energy are given. A line with no motion named may still stretch bonds.", "The remaining notes are on the crystal's structure and ground state.", "The gap of a halide in r²SCAN is typically 25 to 35% too narrow, by our tests."], "caution": "Some of these results are doubtful; see the notes after them.", "values": {"infrared_active_lines": 11, "strongest_line_cm-1": 455, "its_intensity_km_per_mol": 176, "total_intensity_km_per_mol": 807, "highest_polar_longitudinal_frequency_cm-1": 625, "lines": [{"frequency_cm-1": 149, "symmetry": "B3g", "relative_intensity": null, "raman_active": true, "kinetic_energy": "F 97%"}, {"frequency_cm-1": 161, "symmetry": "B1u (∥ c)", "relative_intensity": 7, "raman_active": false, "kinetic_energy": "F 93%"}, {"frequency_cm-1": 188, "symmetry": "Ag", "relative_intensity": null, "raman_active": true, "kinetic_energy": "F 70%, Mg 30%"}, {"frequency_cm-1": 206, "symmetry": "B3u (∥ a)", "relative_intensity": 25, "raman_active": false, "kinetic_energy": "F 79%, Mg 21%"}, {"frequency_cm-1": 232, "symmetry": "B1g", "relative_intensity": null, "raman_active": true, "kinetic_energy": "F 75%, Mg 25%"}, {"frequency_cm-1": 242, "symmetry": "Au", "relative_intensity": null, "raman_active": false, "kinetic_energy": "F 97%"}, {"frequency_cm-1": 245, "symmetry": "B3g", "relative_intensity": null, "raman_active": true, "kinetic_energy": "Mg 74%, F 26%"}, {"frequency_cm-1": 254, "symmetry": "Ag", "relative_intensity": null, "raman_active": true, "kinetic_energy": "F 71%, Mg 29%"}, {"frequency_cm-1": 256, "symmetry": "B1g", "relative_intensity": null, "raman_active": true, "kinetic_energy": "F 68%, Mg 32%"}, {"frequency_cm-1": 261, "symmetry": "B2u (∥ b)", "relative_intensity": 40, "raman_active": false, "kinetic_energy": "F 79%, Mg 21%"}, {"frequency_cm-1": 275, "symmetry": "B3u (∥ a)", "relative_intensity": 11, "raman_active": false, "kinetic_energy": "Mg 52%, F 48%"}, {"frequency_cm-1": 283, "symmetry": "B1g", "relative_intensity": null, "raman_active": true, "kinetic_energy": "Mg 63%, F 37%"}, {"frequency_cm-1": 285, "symmetry": "B2g", "relative_intensity": null, "raman_active": true, "kinetic_energy": "F 90%"}, {"frequency_cm-1": 300, "symmetry": "Ag", "relative_intensity": null, "raman_active": true, "kinetic_energy": "F 83%, Mg 17%"}, {"frequency_cm-1": 304, "symmetry": "B1u (∥ c)", "relative_intensity": 26, "raman_active": false, "kinetic_energy": "F 89%", "motion": "stretches Mg–F"}, {"frequency_cm-1": 316, "symmetry": "Au", "relative_intensity": null, "raman_active": false, "kinetic_energy": "F 60%, Mg 40%"}, {"frequency_cm-1": 334, "symmetry": "B2g", "relative_intensity": null, "raman_active": true, "kinetic_energy": "F 95%"}, {"frequency_cm-1": 335, "symmetry": "B3g", "relative_intensity": null, "raman_active": true, "kinetic_energy": "F 97%"}, {"frequency_cm-1": 390, "symmetry": "B1g", "relative_intensity": null, "raman_active": true, "kinetic_energy": "Mg 54%, F 46%", "motion": "stretches Mg–F"}, {"frequency_cm-1": 400, "symmetry": "Au", "relative_intensity": null, "raman_active": false, "kinetic_energy": "F 70%, Mg 30%", "motion": "stretches Mg–F"}, {"frequency_cm-1": 404, "symmetry": "B3u (∥ a)", "relative_intensity": 12, "raman_active": false, "kinetic_energy": "Mg 52%, F 48%", "motion": "stretches Mg–F"}, {"frequency_cm-1": 406, "symmetry": "B2u (∥ b)", "relative_intensity": 57, "raman_active": false, "kinetic_energy": "F 79%, Mg 21%", "motion": "stretches Mg–F"}, {"frequency_cm-1": 410, "symmetry": "B2g", "relative_intensity": null, "raman_active": true, "kinetic_energy": "Mg 60%, F 40%"}, {"frequency_cm-1": 427, "symmetry": "B1u (∥ c)", "relative_intensity": 93, "raman_active": false, "kinetic_energy": "Mg 63%, F 37%", "motion": "stretches Mg–F"}, {"frequency_cm-1": 433, "symmetry": "B1u (∥ c)", "relative_intensity": 31, "raman_active": false, "kinetic_energy": "Mg 80%, F 20%", "motion": "stretches Mg–F"}, {"frequency_cm-1": 440, "symmetry": "Au", "relative_intensity": null, "raman_active": false, "kinetic_energy": "F 74%, Mg 26%", "motion": "stretches Mg–F"}, {"frequency_cm-1": 440, "symmetry": "B2u (∥ b)", "relative_intensity": 57, "raman_active": false, "kinetic_energy": "F 81%, Mg 19%", "motion": "stretches Mg–F"}, {"frequency_cm-1": 455, "symmetry": "B3g", "relative_intensity": null, "raman_active": true, "kinetic_energy": "Mg 52%, F 48%", "motion": "stretches Mg–F"}, {"frequency_cm-1": 455, "symmetry": "B3u (∥ a)", "relative_intensity": 100, "raman_active": false, "kinetic_energy": "F 63%, Mg 37%", "motion": "stretches Mg–F"}, {"frequency_cm-1": 477, "symmetry": "Ag", "relative_intensity": null, "raman_active": true, "kinetic_energy": "F 76%, Mg 24%", "motion": "stretches Mg–F"}, {"frequency_cm-1": 493, "symmetry": "B3g", "relative_intensity": null, "raman_active": true, "kinetic_energy": "Mg 67%, F 33%", "motion": "stretches Mg–F"}, {"frequency_cm-1": 510, "symmetry": "B1g", "relative_intensity": null, "raman_active": true, "kinetic_energy": "F 74%, Mg 26%", "motion": "stretches Mg–F"}, {"frequency_cm-1": 525, "symmetry": "B2g", "relative_intensity": null, "raman_active": true, "kinetic_energy": "F 76%, Mg 24%", "motion": "stretches Mg–F"}]}, "structure": {"cell": {"a": 4.582, "b": 5.554, "c": 5.045}, "sites": [["Mg", "4c", 0, 0.1565, 0.25], ["F", "8d", 0.2297, 0.1151, 0.5822]], "relaxed_in": "r²SCAN", "starting_structure": "a calculated one from the Materials Cloud three-dimensional crystals database, as copied in the data set Massive Atomic Diversity"}, "ground_state": {"method": "r²SCAN", "program": "dft", "energy_above_hull_meV_per_atom": 7, "magnetic_order": "none"}, "notes_on_the_results": {"notes": ["The second strongest line, at 427 cm⁻¹, is 93% as strong as the strongest, so a small error could make them change places.", "The Born charges, as means over directions and each element's atoms, are 2.01 for Mg and −1.01 for F.", "The remaining notes are on the crystal's structure and ground state.", "The crystal lies 7 meV per atom above another structure of this formula, one from the Materials Project in space group P4_2/mnm."]}, "run_times": {"this_property": ["r²SCAN DFPT Γ-point phonons, permittivity and Born charges with their ground state (12 atoms, 72 k-points, further k-points of its own for the field's response): 13 s on 16 vCPUs (AMD EPYC)."]}}